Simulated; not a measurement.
{"formula": "CoNi2B", "space_group": "Cmcm", "property": "Bader charges", "method": {"name": "r²SCAN, with Bader's analysis of the density", "program": "our DFT code", "known_error": "In our tests on over 100 crystals, our DFT code's and VASP's mean charges of an element differed by 0.01 e in the median, and by about 0.3 e at most, in perchlorates, where our DFT code's match a calculation with all the electrons."}, "notes": ["A Bader charge is not an oxidation state: in a salt it's usually smaller, and in an alloy it also counts how the atoms share the space.", "Our own script averages the atoms' charges, and gives any maximum of the density on a bond between two like atoms of a non-metal or metalloid to those atoms.", "Electrons between the atoms, as in an electride, count as an atom's unless the density has a maximum there.", "The remaining notes are on the crystal's structure and ground state.", "r²SCAN puts the magnetic metals Cr, Fe and Co too low in energy beside many of their compounds, so one that has been made can seem unstable, most of all where that element is among its competing phases.", "r²SCAN can give a metal moments that are too large, or that the real one lacks, and can choose the wrong order."], "values": {"mean_charges_e": {"Co": 0.31, "Ni": -0.02, "B": -0.27}, "mean_basin_volumes_Å3": {"Co": 10.0, "Ni": 10.0, "B": 7.0}}, "structure": {"cell": {"a": 2.788, "b": 8.111, "c": 6.545}, "sites": [["Co", "4c", 0, 0.0726, 0.25], ["Ni", "8f", 0, 0.3608, 0.0638], ["B", "4c", 0, 0.7616, 0.25]], "relaxed_in": "r²SCAN", "starting_structure": "a calculated one from the Alexandria database"}, "ground_state": {"method": "r²SCAN", "program": "our DFT code", "energy_above_hull_meV_per_atom": 71, "magnetic_order": "ferromagnetic"}, "run_times": {"this_property": ["Our DFT code, r²SCAN single point with Bader charges (8 atoms, 1,200 k-points, spin-polarised): 34 s on 16 vCPUs (AMD EPYC)."]}}